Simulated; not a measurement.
{"formula": "Pd6Au5Te", "space_group": "Immm", "property": "optical response and colour of a metal", "method": {"name": "r²SCAN", "program": "dft", "known_error": "In our tests on 21 metals, its reflectance near 633 nm missed the measured one by 4 percentage points in the median, but by 19 to 28 in copper, TiN and AuAl₂, and in an earlier test by 38 in VN."}, "notes": ["The spectrum is that of independent particles, without local fields or spin–orbit coupling. The free electrons' damping isn't calculated, but taken as 0.1 eV. The transitions between bands are smeared by 0.1 eV, and their lifetimes, which would smooth peaks and dips, are left out.", "A reflectance is a flat surface's at normal incidence, and the colour is that of its mirror reflection in daylight. They and ε are means over polarisations. The film is free-standing and has that mean ε, and the sunlight is AM1.5G. The sphere is far smaller than the wavelength, and a value for a range is a mean over photon energy.", "r²SCAN puts the filled d bands of Au too high, so any transitions from them begin too low, in a true metal by some tenths of an eV.", "The lowest plasmon is taken as the first energy at which ε₁ rises through zero with an ε₂ under 2, or under 5 if that zero is sharp."], "values": {"unscreened_plasma_energy_of_free_electrons_eV": 4.23, "least_unscreened_plasma_energy_over_polarisations_eV": 3.89, "polarisation_of_plasmon_and_onset": "along b", "lowest_plasmon_eV": null, "interband_onset_eV": null, "reflectance_percent": {"450 nm": 51, "550 nm": 57, "633 nm": 60, "650 nm": 61}, "permittivity_at_633_nm": {"ε1": -6.8, "ε2": 18}, "interband_ε2": {"0.5 eV": 72, "0.75 eV": 58, "1 eV": 40, "1.25 eV": 33, "1.5 eV": 28, "2 eV": 17, "3 eV": 10, "5 eV": 6.1}, "plasmonic_quality_−ε1/ε2_at_633_nm": 0.39, "colour_CIELAB": {"L*": 80, "a*": 0, "b*": 6, "C*": 6}, "sunlight_absorbed_by_an_opaque_piece_percent": 37, "daylight_through_a_10_nm_film_percent": 28, "width_of_hyperbolic_range_eV": 0.0, "absorption_of_a_small_sphere_in_water_um2_per_um3": {"400 to 700 nm": 20, "700 to 1350 nm": 4.6}, "mean_interband_ε2_from_800_to_2500_nm": 44}, "structure": {"cell": {"a": 4.338, "b": 7.218, "c": 12.78}, "sites": [["Pd", "4g", 0, 0.2742, 0], ["Pd", "8l", 0, 0.2346, 0.3411], ["Au", "2b", 0, 0.5, 0.5], ["Au", "4i", 0, 0, 0.1587], ["Au", "4j", 0.5, 0, 0.3097], ["Te", "2c", 0.5, 0.5, 0]], "relaxed_in": "r²SCAN", "starting_structure": "a calculated one from the Alexandria database"}, "ground_state": {"method": "r²SCAN", "program": "dft", "energy_above_hull_meV_per_atom": 14, "magnetic_order": "none"}, "notes_on_the_results": {"notes": ["The free electrons' plasma energy is 4.23 eV (4.2 along a, 4.6 along b and 3.9 along c). The plasmon is given for light polarised along b, where the crystal conducts best. That polarisation's ε₁ first rises through zero at 5.69 eV, but with an ε₂ of 5.0 that is too damped to count as a plasmon. With such a loss a zero counts only if its width is under a fifth of its energy, and this one's width is 4.58 eV. That polarisation has no plasmon up to 24 eV.", "For light polarised along b, the ε₂ of the transitions between bands is already over 1 at 0.3 eV, the lowest energy that is looked at, so no onset is given.", "At 633 nm, depending on the polarisation, it reflects 58% along a, 60% along b and 63% along c, a contrast of 6 points by the unrounded values.", "The absorption of a small sphere of it in water has no strong, clear peak between 0.5 and 5 eV, but rises to 70 μm² per μm³ by 5 eV. The sphere's plasmon needs ε₁ near −3.5 and a small ε₂.", "From 5.37 eV to 7.95 eV, ε₁ is negative for one polarisation and positive for another. But to count as hyperbolic it has to be larger in size than ε₂ in both, and no such range is 0.05 eV wide. Within that stretch it comes nearest at 7.61 eV, where ε is 0.40 + 4.4i along a, −0.36 + 4.0i along b and −0.02 + 4.0i along c."]}, "run_times": {"this_property": ["r²SCAN single point with independent-particle optics (12 atoms, 300 k-points, 150-point k-mesh for the optics, 201 bands, k·p interpolation between the k-points): 4.2 min on 4 vCPUs (Intel Xeon)."]}}